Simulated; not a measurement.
{"fragment": "Si2Cl6", "formula": "Si2Cl6", "covered_by": "Cl*, 12 in the cell, or 7.9 a nm²", "face": "TaSi₂(10-12)", "about": "Part of a network of reactions for the thermal atomic layer deposition of TaSi2 on itself. The slab was cut from the crystal at rev-vdW-DF2's lattice (a = 4.800, c = 6.586 Å), and is 7.6 Å thick, with its lowest 52% of atoms held and Si outermost. In rev-vdW-DF2 it had the lowest surface energy of 24 endings of 6 low-index faces that aren't polar, each in its smallest cell, at chemical potentials midway between those of the film's equilibria with its two neighbouring solids. In rev-vdW-DF2's tests of this slab with Cl, CO and an adatom, a finer k-mesh than the energies' moved an energy of adsorption by up to 0.009 eV (0.6%), a wider cell (where the site was the same) by 0.01 eV (0.7%), and more held layers by 0.06 eV (3.8%), where the percentages are of those energies' mean size.", "method": "Plane-wave PAW DFT in our DFT code. rev-vdW-DF2 made the structures and vibrations, from starts that learned potentials proposed, and r²SCAN+rVV10, optB88-vdW and RPBE are single points on those structures. optB88-vdW is close kin to rev-vdW-DF2, so their agreement shows little. RPBE has no dispersion, so it binds large fragments too weakly, to the slab and to each other. A star marks what is adsorbed. Energies are electronic, with no zero-point energy unless they say so. PET-MAD ran with D3 dispersion. The slab is Ta27Si60, with its lowest 45 atoms held, in a cell of 1.53 nm² by 30 Å, with a dipole correction. Its k-mesh is 2×2 shifted for structures and 3×3 shifted for energies, which are extrapolated from a Gaussian smearing of 0.2 eV. Each energy had a search for lower electronic states. rev-vdW-DF2's also tested for a magnet, and the other methods have spin only where it found one. In a bond or a structure the slab's atoms are marked (s) and the layer's (l), and z is from the slab's highest atom under the layer alone. Atoms count as bonded within 1.22 times the sum of their covalent radii plus 0.1 Å, and hollows of different stacking aren't told apart. Wavenumbers are with the slab held still, so by the reduced mass the stretch of a bond to one of its atoms is too low, by up to about half where that atom is much the lighter. The layer is held still too, so the stretch of a heavy atom's bond to one of its light atoms can be several times too low. The layer's copies are spectators, and whatever the equation names is added to them. Every structure has that same count, which stay whole on the slab but are arranged anew, and its energy is taken against the layer alone, as its own search arranged it, which needn't be the lowest way. What is added can squeeze the spectators into the rest of a small cell, which can cost more than on a wide face at this coverage. Only a metal atom that is added, bare or in a complex, may bond to spectators, and not if one of its ligands is their like. Any other bond to one counts as another species, and so as another step. Whether such a layer would form, or last at a process's temperature, isn't tested here.", "the_layer_alone_in_rev-vdW-DF2": {"copies_by_their_bonds": {"Cl to 1 Si and 1 Ta": 6, "Cl to 1 Si": 5, "Cl to 2 Ta": 1}, "it_rebuilds_the_face": "It moves atoms of the slab by up to about 1.3 Å."}, "known_errors": ["Against 9 binding energies of H, O and small molecules on Ru, Rh and Ir, derived from measurements, the mean absolute error was 0.33 eV (29% of the mean size) in rev-vdW-DF2, 0.49 (43%) in r²SCAN+rVV10, 0.33 (29%) in optB88-vdW and 0.29 (25%) in RPBE. In rev-vdW-DF2, all of them were too strong. RPBE's error is mostly that of NH₃ and two alkanes, which it binds too weakly or not at all. In rev-vdW-DF2, 7 differences between them of over 0.2 eV (0.61 on average) were 25% off, and 100% had the right sign. So rev-vdW-DF2 missed our pass mark (0.2 eV and 25%, with differences under 50% off and 85% right in sign). Trends between faces are barely tested. No measured case had a halogen, a precursor or a large ligand, or was on Mo or a compound.", "That check is of clean faces. Among spectators only two values were checked, water's binding among O on Ru and CO's barrier to burning among O on Rh (with 0.44 of a layer, against the measured 0.5), and the mean absolute error was 0.18 eV (20% of the mean size) in rev-vdW-DF2, 0.33 (37%) in r²SCAN+rVV10, 0.18 (21%) in optB88-vdW and 0.27 (30%) in RPBE. These are too few for a pass.", "A lower arrangement may exist. A fragment that is no step's reactant has seldom had such a start.", "Of 161 random states and tops on covered faces, a search twice as long from another seed found one lower by over 0.1 eV for 29 (18%), by 1.12 eV at most, and only a higher one for 25. It found one for 1 of the 2 that had none.", "In 14 random cases with no spin in the narrower cells, VASP's r²SCAN+rVV10 gave the saddles' heights over their two ends within 0.008 eV of this program's on average (1.0% of their mean size), and 0.04 eV at worst."], "search": "The learned potential PET-MAD relaxed 112 starts, and then 128 changes to the lowest. The starts brought the free molecule down onto the layer or into a hole in it, or took its poses from the clean face, so a lower form may lie behind a barrier. Some were set aside, as one of the slab's atoms left its site (8 starts). Another learned potential relaxed the lowest again. DFT relaxed 5 of the proposed structures.", "reaction": "Si2Cl6(g) → Si2Cl6*", "its_energy_eV": {"covered": {"rev-vdW-DF2": -0.41, "r²SCAN+rVV10": -0.43, "optB88-vdW": -0.58, "RPBE": 0.25, "range": "0.83 eV, 199% of their mean size (0.17 eV without RPBE)", "signs": "differ, but only by RPBE's"}, "clean": {"rev-vdW-DF2": -0.52, "r²SCAN+rVV10": -0.54, "optB88-vdW": -0.67, "RPBE": 0.42}}, "rise_from_the_clean_face_eV": {"rev-vdW-DF2": 0.12, "r²SCAN+rVV10": 0.11, "optB88-vdW": 0.09, "RPBE": -0.17, "range": "0.29 eV, 237% of their mean size (0.03 eV without RPBE)", "signs": "differ, but only by RPBE's"}, "in_rev-vdW-DF2": {"bonded": "it lies clear of the slab", "bonded_on_the_clean_face": "no bond to the slab", "bonds_to_the_slab_Å": "none, and the nearest contact is 4.49 Å", "own_bonds_Å": {"Cl1–Si2": 2.05, "Si2–Cl3": 2.05, "Si2–Cl4": 2.05, "Si2–Si5": 2.34, "Si5–Cl6": 2.05, "Si5–Cl7": 2.05, "Si5–Cl8": 2.05}, "bader_charge_e": 0.0, "bader_charges_e": {"Cl1": -0.72, "Si2": 2.15, "Cl3": -0.72, "Cl4": -0.71, "Si5": 2.15, "Cl6": -0.72, "Cl7": -0.72, "Cl8": -0.72}, "work_function_eV": {"the_layer_alone": 5.41, "with_it": 5.39}, "wavenumbers_cm-1": "3i 11 17 20 28 34 41 60 62 115 118 122 165 167 198 199 228 331 434 563 566 576 580 594", "to_the_nearest_spectators_Å": ["Cl1–Cl(l) 3.56", "Cl4–Cl(l) 3.61", "Cl1–Cl(l) 3.64"], "structure_Å": "Cl1 0.00 0.00 3.67; Si2 -0.03 -1.41 5.15; Cl3 -1.10 -0.70 6.75; Cl4 -0.92 -3.12 4.46; Si5 2.17 -1.82 5.85; Cl6 2.87 -0.13 6.78; Cl7 2.19 -3.39 7.16; Cl8 3.38 -2.25 4.25; Cl(l) 0.84 3.00 1.95; Cl(l) 1.39 -4.29 1.95; Cl(l) -2.49 2.03 1.95"}, "doubts": ["Some of these results are doubtful; see the notes after them."], "notes_on_the_results": {"doubts": ["Si2Cl6*, with the layer, moves an atom of the slab by about 1.27 Å, so it doesn't simply lie on the face as that was cut.", "In rev-vdW-DF2 2 of 5 starts of Si2Cl6* didn't stay as they were. The lowest of those moved an atom of the surface by 2.0 Å, 0.03 eV above the given state."]}, "run_times": ["a search for a fragment's layers with the learned potential PET-MAD (108 atoms): 3,490 s on 16 vCPUs (AMD EPYC).", "anneals by molecular dynamics, and relaxations with a learned potential, and not DFT (99 atoms): 97 s on one shared H100.", "relaxations with a learned potential, and not DFT, 2 runs (99 to 107 atoms): 2 s each on one shared H100.", "rev-vdW-DF2 relaxation of a slab in our DFT code, 10 runs (99 to 107 atoms): 101 to 887 s each on 16 vCPUs (AMD EPYC, Intel Xeon).", "rev-vdW-DF2 single point on a slab in our DFT code, with a search for lower electronic states, 6 runs (99 to 107 atoms): 41 to 906 s each on 16 vCPUs (AMD EPYC, Intel Xeon).", "a search for a fragment's poses with the learned potential PET-MAD (95 atoms): 950 s on 16 vCPUs (AMD EPYC).", "a search for a fragment's poses among spectators with the learned potential PET-MAD (107 atoms): 1,044 s on 16 vCPUs (AMD EPYC).", "r²SCAN+rVV10 single point on a slab in our DFT code, with a search for lower electronic states, 3 runs (99 to 107 atoms): 209 to 240 s each on 16 vCPUs (AMD EPYC).", "optB88-vdW single point on a slab in our DFT code, with a search for lower electronic states, 3 runs (99 to 107 atoms): 80 to 155 s each on 16 vCPUs (AMD EPYC, Intel Xeon).", "RPBE single point on a slab in our DFT code, with a search for lower electronic states, 3 runs (99 to 107 atoms): 67 to 140 s each on 16 vCPUs (AMD EPYC, Intel Xeon).", "rev-vdW-DF2 force constants of an adsorbate by finite differences in our DFT code, 2 runs (107 atoms): 800 to 867 s each on 16 vCPUs (Intel Xeon)."]}